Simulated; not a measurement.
{"formula": "Ti2FeCoRh2Al2", "space_group": "P-4m2", "property": "Bader charges", "method": {"name": "r²SCAN, with Bader's analysis of the density", "program": "our DFT code", "known_error": "In our tests on over 100 crystals, our DFT code's and VASP's mean charges of an element differed by 0.01 e in the median, and by about 0.3 e at most, in perchlorates, where our DFT code's match a calculation with all the electrons."}, "notes": ["A Bader charge is not an oxidation state: in a salt it's usually smaller, and in an alloy it also counts how the atoms share the space.", "Our own script averages the atoms' charges, and gives any maximum of the density on a bond between two like atoms of a non-metal or metalloid to those atoms.", "Electrons between the atoms, as in an electride, count as an atom's unless the density has a maximum there.", "The remaining notes are on the crystal's structure and ground state.", "r²SCAN can give a metal moments that are too large, or that the real one lacks, and can choose the wrong order."], "values": {"mean_charges_e": {"Ti": 1.46, "Fe": -0.96, "Co": -0.95, "Rh": -2.29, "Al": 1.79}, "mean_basin_volumes_Å3": {"Ti": 9.0, "Fe": 15.4, "Co": 15.3, "Rh": 22.1, "Al": 6.2}}, "structure": {"cell": {"a": 4.204, "c": 5.951}, "sites": [["Ti", "2g", 0, 0.5, 0.2481], ["Fe", "1a", 0, 0, 0], ["Co", "1c", 0.5, 0.5, 0.5], ["Rh", "1b", 0.5, 0.5, 0], ["Rh", "1d", 0, 0, 0.5], ["Al", "2g", 0, 0.5, 0.7492]], "relaxed_in": "r²SCAN", "starting_structure": "a calculated one from the Open Quantum Materials Database"}, "ground_state": {"method": "r²SCAN", "program": "our DFT code", "energy_above_hull_meV_per_atom": 0, "magnetic_order": "antiferromagnetic"}, "run_times": {"this_property": ["Our DFT code, r²SCAN single point with Bader charges (16 atoms, 432 k-points, spin-polarised): 75 s on 16 vCPUs (AMD EPYC)."]}}